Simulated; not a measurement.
{"formula": "CoTi2O2(PO4)2", "space_group": "P2_1/c", "property": "phonon spectrum", "method": {"name": "harmonic phonons by finite displacements in r²SCAN+U", "program": "The DFT code for the forces and phonopy 4.13 for the interpolation, with our own scripts for the force constants and sums", "known_error": "In our tests of r²SCAN on magnetic insulators, mostly with a U, the highest optical frequency at Γ, without any longitudinal shift, was typically 1% from the measured one and at worst 35% (17 crystals), and the entropy, which lacks the spins' part, up to 22% too low (4)."}, "notes": ["The force constants are from frozen waves at 8 distinct wavevectors, on a superlattice that is at least 14 Å across.", "The LO–TO splitting is from Born charges and ε∞ found by perturbation theory with PBEsol+U, on the crystal as relaxed in PBEsol+U, with a U of 3.32 eV on Co, so the longitudinal modes and the highest frequency are less sure than the rest.", "The optical frequencies at Γ are without the shift of the longitudinal modes.", "The sums over the modes are given whether or not the crystal survives to each temperature, and leave out anharmonicity, thermal expansion and the spins' part.", "An instability between the calculated wavevectors could be missed, as could a weak one to a uniform strain.", "The Debye temperature is that of a Debye spectrum with the same mean frequency, and can lie far from the usual one, which rests on the sound waves.", "The dispersion's lines are in the reciprocal axes of the conventional cell, and run from Γ up to the wave that doubles the primitive cell. A point with * is interpolated, which is least sure for the lowest branches, and can make a real mode imaginary. At ζ = 0 the longitudinal modes have their shift for that direction.", "Wavevectors q are in the reciprocal axes of the conventional cell.", "The remaining notes are on the crystal's structure and ground state.", "In our tests on oxides, the gap in r²SCAN with a U missed measured ones by 0.5 eV on average, and was about as often too wide as too narrow.", "r²SCAN+U can choose the wrong magnetic order, or give one to a crystal that really has none."], "caution": "The crystal's structure or ground state is in some doubt; see the notes after the results.", "values": {"has_imaginary_modes": false, "highest_frequency_cm-1": 1217, "optical_frequencies_at_gamma_cm-1": [104, 114, 129, 133, 144, 149, 151, 153, 154, 168, 168, 183, 185, 200, 201, 205, 216, 222, 222, 222, 224, 242, 243, 265, 274, 274, 285, 293, 297, 303, 310, 313, 323, 325, 329, 337, 340, 342, 356, 359, 368, 371, 379, 388, 388, 388, 396, 402, 405, 423, 436, 445, 469, 482, 490, 541, 567, 572, 576, 604, 611, 617, 620, 624, 625, 632, 636, 654, 658, 812, 813, 978, 988, 990, 994, 1006, 1007, 1023, 1038, 1039, 1039, 1047, 1067, 1071, 1122, 1127, 1144], "highest_longitudinal_frequency_at_gamma_cm-1": 1213, "frequencies_at_zone_boundary_cm-1": {"q = (1/2, 0, 0)": [74, 81, 109, 119, 123, 130, 139, 147, 152, 154, 159, 161, 166, 170, 173, 185, 193, 202, 207, 208, 212, 224, 231, 234, 241, 245, 249, 258, 274, 281, 287, 302, 304, 308, 321, 323, 326, 326, 328, 350, 352, 352, 361, 364, 367, 384, 393, 394, 394, 409, 412, 419, 421, 436, 469, 470, 477, 482, 550, 555, 577, 583, 610, 615, 617, 619, 624, 625, 632, 642, 662, 674, 815, 820, 978, 991, 991, 1000, 1011, 1020, 1022, 1030, 1044, 1051, 1054, 1055, 1107, 1114, 1142, 1217], "q = (0, 1/2, 0)": [86, 86, 93, 93, 112, 112, 126, 126, 147, 147, 165, 165, 171, 171, 185, 185, 190, 190, 201, 201, 229, 229, 234, 234, 252, 252, 259, 259, 270, 270, 277, 277, 312, 312, 319, 319, 325, 325, 340, 340, 356, 356, 371, 371, 382, 382, 388, 388, 393, 393, 410, 410, 436, 436, 480, 480, 495, 495, 555, 555, 574, 574, 606, 606, 617, 617, 628, 628, 644, 644, 655, 655, 814, 814, 984, 984, 994, 994, 1020, 1020, 1032, 1032, 1040, 1040, 1069, 1069, 1121, 1121, 1156, 1156], "q = (0, 1/2, 1/2)": [88, 88, 99, 99, 115, 115, 134, 134, 136, 136, 156, 156, 179, 179, 185, 185, 202, 202, 204, 204, 230, 230, 232, 232, 248, 248, 262, 262, 284, 284, 291, 291, 308, 308, 308, 308, 325, 325, 345, 345, 352, 352, 361, 361, 374, 374, 387, 387, 398, 398, 415, 415, 416, 416, 467, 467, 484, 484, 552, 552, 584, 584, 612, 612, 621, 621, 634, 634, 638, 638, 756, 756, 775, 775, 987, 987, 993, 993, 1021, 1021, 1023, 1023, 1045, 1045, 1053, 1053, 1097, 1097, 1177, 1177], "q = (1/2, 1/2, 0)": [88, 88, 100, 100, 110, 110, 132, 132, 138, 138, 152, 152, 160, 160, 189, 189, 193, 193, 215, 215, 238, 238, 245, 245, 252, 252, 257, 257, 280, 280, 283, 283, 305, 305, 311, 311, 326, 326, 334, 334, 350, 350, 360, 360, 377, 377, 378, 378, 403, 403, 422, 422, 439, 439, 477, 477, 483, 483, 552, 552, 571, 571, 603, 603, 623, 623, 627, 627, 643, 643, 665, 665, 820, 820, 989, 989, 996, 996, 1018, 1018, 1028, 1028, 1038, 1038, 1060, 1060, 1086, 1086, 1192, 1192], "q = (1/2, 0, 1/2)": [89, 89, 116, 116, 118, 118, 134, 134, 140, 140, 160, 160, 172, 172, 193, 193, 196, 196, 212, 212, 221, 221, 227, 227, 237, 237, 262, 262, 283, 283, 299, 299, 310, 310, 324, 324, 331, 331, 342, 342, 347, 347, 351, 351, 371, 371, 387, 387, 408, 408, 413, 413, 425, 425, 465, 465, 487, 487, 555, 555, 577, 577, 600, 600, 608, 608, 632, 632, 644, 644, 751, 751, 804, 804, 983, 983, 999, 999, 1006, 1006, 1039, 1039, 1044, 1044, 1061, 1061, 1113, 1113, 1160, 1160], "q = (0, 0, 1/2)": [91, 91, 107, 107, 132, 132, 138, 138, 145, 145, 168, 168, 187, 187, 189, 189, 195, 195, 198, 198, 215, 215, 229, 229, 235, 235, 258, 258, 275, 275, 293, 293, 295, 295, 318, 318, 337, 337, 342, 342, 356, 356, 360, 360, 374, 374, 390, 390, 400, 400, 411, 411, 432, 432, 466, 466, 490, 490, 554, 554, 573, 573, 608, 608, 613, 613, 632, 632, 639, 639, 757, 757, 780, 780, 989, 989, 1003, 1003, 1007, 1007, 1034, 1034, 1043, 1043, 1060, 1060, 1130, 1130, 1144, 1144], "q = (1/2, 1/2, 1/2)": [104, 104, 121, 121, 128, 128, 138, 138, 158, 158, 159, 159, 176, 176, 184, 184, 192, 192, 193, 193, 214, 214, 229, 229, 247, 247, 255, 255, 284, 284, 297, 297, 310, 310, 314, 314, 319, 319, 340, 340, 354, 354, 368, 368, 368, 368, 379, 379, 405, 405, 413, 413, 422, 422, 475, 475, 479, 479, 562, 562, 574, 574, 606, 606, 625, 625, 629, 629, 634, 634, 763, 763, 779, 779, 984, 984, 988, 988, 1022, 1022, 1026, 1026, 1048, 1048, 1057, 1057, 1134, 1134, 1145, 1145]}, "dispersion_cm-1": {"(ζ, 0, 0)": {"ζ = 0": [0, 0, 0, 104, 114, 129, 133, 145, 149, 151, 153, 155, 168, 169, 183, 185, 200, 201, 205, 216, 222, 223, 224, 224, 242, 243, 265, 274, 274, 285, 293, 297, 303, 310, 313, 323, 325, 334, 337, 340, 342, 356, 368, 371, 379, 386, 388, 388, 396, 402, 405, 423, 436, 445, 469, 475, 482, 502, 541, 568, 572, 576, 604, 611, 617, 620, 624, 626, 632, 636, 658, 673, 812, 813, 978, 988, 993, 995, 1006, 1007, 1038, 1039, 1039, 1041, 1067, 1071, 1116, 1122, 1127, 1213], "ζ = 1/4*": [46, 57, 98, 107, 119, 128, 142, 146, 146, 153, 155, 163, 165, 170, 179, 183, 195, 196, 214, 216, 218, 218, 227, 229, 233, 242, 260, 266, 275, 287, 291, 294, 302, 313, 316, 320, 329, 331, 333, 340, 344, 355, 363, 369, 375, 378, 388, 395, 398, 401, 412, 417, 427, 453, 471, 472, 481, 485, 550, 560, 572, 583, 605, 614, 616, 623, 624, 628, 628, 639, 659, 674, 813, 817, 978, 989, 992, 1001, 1006, 1009, 1034, 1035, 1040, 1045, 1060, 1062, 1114, 1123, 1131, 1215], "ζ = 1/2": [74, 81, 109, 119, 123, 130, 139, 147, 152, 154, 159, 161, 166, 170, 173, 185, 193, 202, 207, 208, 212, 224, 231, 234, 241, 245, 249, 258, 274, 281, 287, 302, 304, 308, 321, 323, 326, 326, 328, 350, 352, 352, 361, 364, 367, 384, 393, 394, 394, 409, 412, 419, 421, 436, 469, 470, 477, 482, 550, 555, 577, 583, 610, 615, 617, 619, 624, 625, 632, 642, 662, 674, 815, 820, 978, 991, 991, 1000, 1011, 1020, 1022, 1030, 1044, 1051, 1054, 1055, 1107, 1114, 1142, 1217]}, "(0, ζ, 0)": {"ζ = 0": [0, 0, 0, 104, 114, 129, 134, 144, 149, 151, 153, 155, 168, 168, 183, 185, 200, 201, 205, 216, 222, 222, 223, 224, 242, 249, 265, 274, 274, 285, 293, 297, 303, 310, 318, 323, 325, 329, 337, 340, 345, 356, 359, 368, 373, 379, 388, 388, 396, 396, 402, 423, 430, 445, 461, 482, 490, 508, 554, 567, 572, 576, 604, 611, 619, 620, 624, 625, 634, 636, 654, 658, 812, 816, 978, 988, 990, 996, 1007, 1023, 1036, 1038, 1039, 1047, 1067, 1071, 1122, 1122, 1144, 1159], "ζ = 1/4*": [48, 50, 64, 109, 117, 120, 132, 134, 143, 146, 159, 161, 166, 173, 185, 185, 190, 205, 207, 208, 219, 223, 230, 231, 246, 252, 257, 269, 272, 278, 281, 292, 308, 313, 315, 315, 324, 334, 335, 345, 354, 360, 361, 367, 375, 378, 385, 392, 394, 396, 405, 424, 428, 441, 470, 483, 488, 505, 554, 561, 574, 576, 605, 606, 616, 621, 625, 628, 639, 640, 654, 657, 812, 815, 981, 986, 992, 995, 1010, 1026, 1033, 1035, 1040, 1043, 1068, 1070, 1121, 1122, 1149, 1159], "ζ = 1/2": [86, 86, 93, 93, 112, 112, 126, 126, 147, 147, 165, 165, 171, 171, 185, 185, 190, 190, 201, 201, 229, 229, 234, 234, 252, 252, 259, 259, 270, 270, 277, 277, 312, 312, 319, 319, 325, 325, 340, 340, 356, 356, 371, 371, 382, 382, 388, 388, 393, 393, 410, 410, 436, 436, 480, 480, 495, 495, 555, 555, 574, 574, 606, 606, 617, 617, 628, 628, 644, 644, 655, 655, 814, 814, 984, 984, 994, 994, 1020, 1020, 1032, 1032, 1040, 1040, 1069, 1069, 1121, 1121, 1156, 1156]}, "(0, 0, ζ)": {"ζ = 0": [0, 0, 0, 104, 114, 129, 133, 145, 149, 151, 153, 155, 168, 169, 183, 189, 200, 201, 205, 220, 222, 223, 224, 232, 242, 243, 265, 274, 274, 285, 297, 298, 303, 310, 313, 325, 327, 332, 337, 340, 342, 356, 368, 371, 379, 388, 388, 388, 396, 402, 405, 405, 423, 436, 445, 469, 482, 504, 541, 572, 574, 576, 607, 611, 617, 620, 624, 626, 632, 636, 658, 741, 812, 813, 978, 988, 995, 1006, 1007, 1019, 1032, 1038, 1039, 1039, 1067, 1071, 1122, 1127, 1131, 1146], "ζ = 1/4*": [49, 59, 90, 102, 119, 130, 137, 144, 150, 154, 157, 158, 171, 172, 180, 182, 196, 203, 207, 215, 221, 222, 226, 229, 239, 240, 260, 269, 270, 287, 289, 295, 303, 303, 315, 321, 327, 338, 339, 340, 344, 360, 363, 367, 375, 380, 390, 396, 397, 400, 406, 418, 418, 437, 455, 471, 480, 500, 545, 565, 571, 578, 607, 613, 615, 618, 620, 633, 634, 639, 692, 753, 798, 805, 982, 991, 996, 1003, 1006, 1020, 1032, 1036, 1039, 1041, 1061, 1067, 1126, 1131, 1136, 1145], "ζ = 1/2": [91, 91, 107, 107, 132, 132, 138, 138, 145, 145, 168, 168, 187, 187, 189, 189, 195, 195, 198, 198, 215, 215, 229, 229, 235, 235, 258, 258, 275, 275, 293, 293, 295, 295, 318, 318, 337, 337, 342, 342, 356, 356, 360, 360, 374, 374, 390, 390, 400, 400, 411, 411, 432, 432, 466, 466, 490, 490, 554, 554, 573, 573, 608, 608, 613, 613, 632, 632, 639, 639, 757, 757, 780, 780, 989, 989, 1003, 1003, 1007, 1007, 1034, 1034, 1043, 1043, 1060, 1060, 1130, 1130, 1144, 1144]}}, "density_of_states": {"bin_width_cm-1": 100, "percent_of_modes": [3, 17, 16, 19, 10, 5, 10, 2, 2, 4, 10, 4, 0]}, "mean_frequency_cm-1": 479, "mean_frequency_by_element_cm-1": {"Co": 206, "Ti": 337, "P": 648, "O": 501}, "debye_temperature_of_the_mean_frequency_K": 918, "widest_gap_cm-1": 156, "branch_groups": [{"branches": 58, "range_cm-1": [0, 515], "kinetic_energy_percent": {"O": 65, "Ti": 18, "Co": 10}}, {"branches": 4, "range_cm-1": [541, 585], "kinetic_energy_percent": {"O": 68, "P": 28}}, {"branches": 8, "range_cm-1": [596, 644], "kinetic_energy_percent": {"O": 63, "P": 28}}, {"branches": 4, "range_cm-1": [654, 822], "kinetic_energy_percent": {"O": 77, "Ti": 18}}, {"branches": 12, "range_cm-1": [978, 1071], "kinetic_energy_percent": {"O": 73, "P": 27}}, {"branches": 4, "range_cm-1": [1085, 1217], "kinetic_energy_percent": {"O": 68, "P": 31}}], "zero_point_energy_meV_per_atom": 89.0, "vibrational_free_energy_meV_per_atom": {"50 K": 89, "100 K": 88, "200 K": 81, "298 K": 69, "600 K": -2, "1000 K": -148}, "vibrational_entropy_J_per_K_mol_atoms": {"50 K": 0.7, "100 K": 3.2, "200 K": 9.6, "298 K": 15.4, "600 K": 29.0, "1000 K": 40.6}, "isochoric_heat_capacity_J_per_K_mol_atoms": {"50 K": 1.8, "100 K": 6.0, "200 K": 12.7, "298 K": 16.5, "600 K": 21.7, "1000 K": 23.6}, "isochoric_specific_heat_at_298_K_J_per_g_K": 0.659, "mean_on_site_force_constant_N_per_m": {"Co": 183, "Ti": 420, "P": 988, "O": 329}, "rms_displacement_along_one_axis_at_298_K_Å": {"Co": 0.076, "Ti": 0.065, "P": 0.063, "O": 0.088}, "rms_displacement_along_one_axis_at_0_K_Å": {"Co": 0.041, "Ti": 0.038, "P": 0.038, "O": 0.057}, "rms_displacement_by_axis_at_298_K_Å": {"Co": {"a": 0.082, "b": 0.071, "c": 0.082}, "Ti": {"a": 0.063, "b": 0.068, "c": 0.064}, "P": {"a": 0.062, "b": 0.062, "c": 0.068}, "O": {"a": 0.091, "b": 0.085, "c": 0.091}}}, "structure": {"cell": {"a": 7.364, "b": 7.393, "c": 7.298, "beta": 119.11}, "sites": [["Co", "2a", 0, 0, 0], ["Ti", "4e", 0.267, 0.2231, 0.791], ["P", "4e", 0.2463, 0.6239, 0.9963], ["O", "4e", 0.0574, 0.7495, 0.4081], ["O", "4e", 0.2235, 0.0027, 0.3182], ["O", "4e", 0.2327, 0.1629, 1.0039], ["O", "4e", 0.2576, 0.5111, 0.1775], ["O", "4e", 0.4411, 0.7401, 0.0746]], "relaxed_in": "r²SCAN+U (U = 2.3 eV on Co and 1.4 eV on Ti)", "starting_structure": "a calculated one from the Materials Project"}, "ground_state": {"method": "r²SCAN+U", "program": "dft", "energy_above_hull_meV_per_atom": 0, "magnetic_order": "ferromagnetic", "kind_of_order_is_decided_in_this_method": false}, "notes_on_the_results": {"notes": ["The zone's boundary is listed only where a wave doubles the cell. The softest mode there has 38% of its kinetic energy on O, 25% on Ti, 24% on Co and 12% on P, and moves the atoms mostly along c.", "The forces are those of its calculated ferromagnetic order at 0 K.", "The remaining notes are on the crystal's structure and ground state.", "The magnetic order is undecided, since the lowest states are too close to rank with confidence."]}, "run_times": {"this_property": ["r²SCAN+U single point, 215 runs (spin-polarised): from 40 s (30 atoms, 4×4×4 k-mesh) to 5.7 min (60 atoms, 32 k-points) on 16 vCPUs, summing to 9.4 h.", "PBEsol+U single point, 2 runs (30 atoms, 36 k-points, spin-polarised): 36 to 38 s each on 4 vCPUs (AMD EPYC).", "PBEsol+U single point (30 atoms, 5×5×5 k-mesh, spin-polarised): 26 s on 16 vCPUs (AMD EPYC).", "PBEsol+U search for the lowest filling of the orbitals (30 atoms, 8 k-points, spin-polarised, light settings): 5.4 min on 4 vCPUs (AMD EPYC).", "PBEsol+U relaxation (30 atoms, 36 k-points, spin-polarised, 6 steps): 17 s on 16 vCPUs (AMD EPYC).", "PBEsol+U single point with band energies, 2 runs (30 atoms, 5×5×5 k-mesh, spin-polarised): 27 s (bands at 21 k-points) and 39 s (bands at 75 k-points) on 16 vCPUs (AMD EPYC).", "PBEsol+U DFPT permittivity and Born charges with their ground state (30 atoms, 48 k-points, 4×4×4 k-mesh for the field's response in a reduced basis, spin-polarised): 5.8 min on 16 vCPUs (AMD EPYC).", "phonopy, phonon spectrum and thermal properties from given force constants (30 atoms): 26 s on 4 vCPUs (Intel Xeon).", "phonopy, phonon density of states from given force constants (30 atoms): 8 s on 4 vCPUs (Intel Xeon).", "phonopy, phonon dispersion from given force constants (30 atoms): 2 s on 4 vCPUs (Intel Xeon).", "Together these used 152 vCPU-hours."]}}